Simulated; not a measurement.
{"formula": "TiSi2", "space_group": "Cmcm", "property": "Bader charges", "method": {"name": "r²SCAN, with Bader's analysis of the density", "program": "our DFT code", "known_error": "In our tests on over 100 crystals, our DFT code's and VASP's mean charges of an element differed by 0.01 e in the median, and by about 0.3 e at most, in perchlorates, where our DFT code's match a calculation with all the electrons."}, "notes": ["Sites are numbered by element in the order of the structure's list, and are given only where an element's atoms differ by 0.05 e or more.", "A Bader charge is not an oxidation state: in a salt it's usually smaller, and in an alloy it also counts how the atoms share the space.", "Our own script averages the atoms' charges, and gives any maximum of the density on a bond between two like atoms of a non-metal or metalloid to those atoms.", "Electrons between the atoms, as in an electride, count as an atom's unless the density has a maximum there."], "values": {"mean_charges_e": {"Ti": 1.25, "Si": -0.63}, "charges_of_unlike_sites_e": {"Si1": -0.77, "Si2": -0.48}, "mean_basin_volumes_Å3": {"Ti": 9.8, "Si": 16.4}}, "structure": {"cell": {"a": 3.526, "b": 13.509, "c": 3.567}, "sites": [["Ti", "4c", 0, 0.1032, 0.25], ["Si", "4c", 0, 0.4417, 0.25], ["Si", "4c", 0, 0.7504, 0.25]], "relaxed_in": "r²SCAN", "starting_structure": "a calculated one from the Materials Project"}, "ground_state": {"method": "r²SCAN", "program": "our DFT code", "energy_above_hull_meV_per_atom": 0, "magnetic_order": "none"}, "run_times": {"this_property": ["Our DFT code, r²SCAN single point with Bader charges (6 atoms, 1,050 k-points): 8 s on 4 vCPUs (AMD EPYC)."]}}